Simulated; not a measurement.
{"formula": "Y2O2S", "space_group": "P-3m1", "property": "spin–orbit splittings at the band edges", "method": {"name": "r²SCAN with spin–orbit coupling", "program": "dft", "known_error": "In our tests on 11 semiconductors with no atom heavier than tellurium, r²SCAN's split-off energies were typically 5% under the measured ones (in Carrier and Wei, arXiv:cond-mat/0403409), while its gaps are usually too narrow, and its spin splittings have had only one test against measurement (Sakano et al., arXiv:1205.3005)."}, "notes": ["The bands, and so the gap, were made self-consistent with spin–orbit coupling, with no atom moved.", "The crystal has an inversion, which with time reversal keeps every level twofold, so no band's spins are split.", "The remaining notes are on the crystal's structure and ground state.", "The gap in r²SCAN is typically 20 to 30% too narrow, by our tests."], "structure": {"cell": {"a": 3.792, "c": 6.6}, "sites": [["Y", "2d", "1/3", "2/3", 0.2831], ["O", "2d", "1/3", "2/3", 0.6292], ["S", "1a", 0, 0, 0]], "relaxed_in": "r²SCAN", "starting_structure": "a calculated one from the Materials Project"}, "values": {"r²SCAN_gap_without_the_coupling_eV": 3.41, "r²SCAN_gap_with_the_coupling_eV": 3.38, "valence_top_at": "A", "conduction_bottom_at": "K", "valence_spin_splitting_meV": 0, "valence_spin_splitting_coefficient_α_eV_Å": 0, "conduction_spin_splitting_meV": 0, "conduction_spin_splitting_coefficient_α_eV_Å": 0}, "measured": ["Measured: band gap 4.8 eV.", "Measured: band gap 4.6 eV."], "ground_state": {"method": "r²SCAN", "program": "dft", "energy_above_hull_meV_per_atom": 0, "magnetic_order": "none"}, "notes_on_the_results": {"notes": ["Without the coupling, neither edge is a threefold level that lies clear of the other bands, so no split-off energy is given."]}, "run_times": {"this_property": ["r²SCAN+SOC single point with band energies (5 atoms, 144 k-points, with a search for the band edges over many further k-points): 6 s on 16 vCPUs (AMD EPYC)."]}}